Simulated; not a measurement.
{"formula": "C11H16BNO4", "space_group": "P2_1", "property": "orbital make-up of the electronic states", "method": {"name": "r²SCAN+rVV10, with Löwdin's projections of the states", "program": "our DFT code", "known_error": "In our tests on 61 crystals, our DFT code and VASP agreed within 0.05 eV on a centre and 1 point on a share nine times in ten, but another choice of orbitals often changes a share by 10 to 60% of itself, and typically moves a centre by 0.1 eV, or by 0.3 for an early metal's d and 0.7 for a metal's p."}, "notes": ["Our DFT code projects the states on free atoms' orbitals, made orthogonal by Löwdin's method, and our own script averages over energy, so counts and shares are approximate.", "A shell's centre is the mean energy of the middle 80% of its filled states, over all its element's atoms, and its marks are the means around their 10% and 90% points. Its count includes its share of the bonds, so a formally empty shell has one too.", "What a shell has below the lowest energy that is counted, as in the 2s bands of N, O and F, is left out, so its count can be short.", "Energies are from the valence-band top, and states are counted down to −12 eV. A shell may have gaps between its marks, so its centre is a mean and needn't be a level. Weight in a distant band can pull a mark far out, and the centre too.", "The shares of the highest filled and the lowest empty state are means over any states that are degenerate with them. Those within 0.3 eV can differ, since a flatter band nearby can outweigh that state.", "The rest of the states lies in shells that aren't named, such as most elements' outer s, or in no orbital, as between the atoms.", "The remaining notes are on the crystal's structure and ground state.", "In a crystal of molecules, the gap in r²SCAN+rVV10 was typically 35 to 45% narrower than by G₀W₀ in our tests."], "structure": {"cell": {"a": 5.606, "b": 8.918, "c": 11.498, "beta": 92.51}, "sites": [["C", "2a", 0.0022, 0, 0.0548], ["C", "2a", 0.0483, 0.9472, 0.6588], ["C", "2a", 0.0553, 0.8505, 0.563], ["C", "2a", 0.0921, 0.8654, 0.1263], ["C", "2a", 0.129, 0.3478, 0.5221], ["C", "2a", 0.1143, 0.0784, 0.2534], ["C", "2a", 0.1511, 0.5407, 0.3333], ["C", "2a", 0.2369, 0.4773, 0.0104], ["C", "2a", 0.2498, 0.937, 0.2225], ["C", "2a", 0.3246, 0.4424, 0.5123], ["C", "2a", 0.3362, 0.5388, 0.4176], ["H", "2a", 0.058, 0.3053, 0.8377], ["H", "2a", -0.0242, 0.0555, 0.3146], ["H", "2a", 0.0802, 0.2214, 0.1076], ["H", "2a", 0.1323, 0.0311, 0.9911], ["H", "2a", 0.1206, 0.2716, 0.5955], ["H", "2a", 0.1799, 0.6614, 0.8484], ["H", "2a", 0.1621, 0.6144, 0.2587], ["H", "2a", 0.2069, 0.7758, 0.5555], ["H", "2a", 0.1905, 0.7875, 0.0733], ["H", "2a", 0.2263, 0.1696, 0.2872], ["H", "2a", 0.2761, 0.8635, 0.2977], ["H", "2a", 0.4165, 0.0785, 0.8779], ["H", "2a", 0.4241, 0.9659, 0.1898], ["H", "2a", 0.4688, 0.4411, 0.5781], ["H", "2a", 0.49, 0.6114, 0.4096], ["H", "2a", 0.5081, 0.8355, 0.8407], ["B", "2a", 0.2539, 0.9508, 0.7558], ["O", "2a", 0.2515, 0.3628, 0.075], ["O", "2a", 0.2998, 0.0839, 0.8112], ["O", "2a", 0.3723, 0.8203, 0.7832], ["O", "2a", 0.3982, 0.572, -0.0019], ["N", "2a", -0.0068, 0.1272, 0.14]], "relaxed_in": "r²SCAN+rVV10", "starting_structure": "a measured one from the Crystallography Open Database"}, "values": {"filled_shells": {"C 2p": {"electrons_per_atom": 2.8, "centre_eV": -4.13, "lower_mark_eV": -8.6, "upper_mark_eV": -0.6}, "H 1s": {"electrons_per_atom": 0.6, "centre_eV": -5.26, "lower_mark_eV": -9.4, "upper_mark_eV": -2.2}, "B 2p": {"electrons_per_atom": 1.3, "centre_eV": -4.19, "lower_mark_eV": -7.7, "upper_mark_eV": -1.7}, "O 2p": {"electrons_per_atom": 4.8, "centre_eV": -3.14, "lower_mark_eV": -7.3, "upper_mark_eV": -0.6}, "N 2p": {"electrons_per_atom": 3.6, "centre_eV": -6.67, "lower_mark_eV": -9.4, "upper_mark_eV": -3.3}}, "shares_within_0.3_eV_of_the_valence_band_top_percent": {"C 2p": 90, "O 2p": 9, "the rest": 1}, "shares_within_0.3_eV_of_the_conduction_band_bottom_percent": {"C 2p": 77, "B 2p": 10, "O 2p": 5, "H 1s": 1, "the rest": 6}, "shares_of_the_highest_filled_state_percent": {"C 2p": 93, "O 2p": 6, "the rest": 1}, "shares_of_the_lowest_empty_state_percent": {"C 2p": 77, "B 2p": 10, "O 2p": 5, "H 1s": 2, "the rest": 7}}, "ground_state": {"method": "r²SCAN+rVV10", "program": "our DFT code", "energy_above_hull_meV_per_atom": 142, "magnetic_order": "none"}, "notes_on_the_results": {"notes": ["The remaining notes are on the crystal's structure and ground state.", "Its volume ends 7% smaller than in the measured structure from which it began. The calculation leaves out thermal and zero-point expansion."]}, "run_times": {"this_property": ["Our DFT code, r²SCAN+rVV10 single point with density of states (66 atoms, 45 k-points, 350-point k-mesh for the density of states): 3.0 min on 16 vCPUs (AMD EPYC)."]}}